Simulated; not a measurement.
{"material": "amorphous SiO₂/largely crystalline HfO₂ with an oxide layer of 50% Ga and 50% V", "family": "dipole layers between amorphous silica and largely crystalline hafnia", "design": {"dopant": "V", "codopant": "Ga", "share": 50}, "added_cations_1e14_per_cm2": {"Ga": 3.63, "V": 3.63}, "method": "Learned potentials made this structure. NEP89 quenched the two films, and PET-MAD relaxed them, and then, with every mass set to 25 u, melted the middle of the stack at 5000 K, held it at 3200 K for 4.5 ps, cooled it to 1400 K in 9 ps and then to 100 K, and relaxed it. r²SCAN at 500 eV (PAW, Γ point, dipole correction) then relaxed it for up to 12 steps, towards 0.12 eV/Å. Atoms tagged 0 stayed where the potentials put them, and those tagged 2 moved as one body. The undoped stacks' and crystalline oxides' values were calculated beforehand in the DFT code, with the same PAW files. A threshold shift is the vacuum step of a blank, which is the same stack with a layer of HfO₂, less this stack's.", "check_against_measurements": "This method missed its check: for six elements, differences between mean shifts were 0.32 V off, where 0.25 was allowed and predicting no change gives 0.44. That supports a large change's direction, and not its size. The other quantities are unchecked. No measured shift was compared for Ga. No measured shift was compared for V.", "limits": "There is no silicon channel, gate metal or fixed charge, and the layer was put at the interface by hand. The potentials have no explicit long-range electrostatics. PET-MAD's energies favour large dipoles more than r²SCAN's do, so it probably exaggerates differences between layers. The slab's free faces can set its gap. The melt's height is fixed by an assumed volume for each oxide, which the added thickness mostly repeats.", "note": "This is one small glass. Its step scatters from glass to glass by 0.6 to 1.2 V, depending on the layer, so only the mean of many is a prediction. A state's shares are as the DFT code divides it among the atoms, and another division would give other shares.", "zero_of_the_shifts": "The blank only adds HfO₂ to HfO₂, which should shift nothing, yet its vacuum step lies 0.26 ± 0.05 V from that of the stack with no layer, for an unknown cause. So the zero of these shifts is unsure by about that much, and those from the blank were mostly more negative than the measured ones. This layer's mean shift is negative from the blank and positive from the stack with no layer, so the calculation doesn't show which way it moves a threshold.", "threshold_shift_of_all_cells_V": {"mean": -0.063, "standard_error": 0.073, "cells": 124, "mean_from_the_stack_with_no_layer": 0.216}, "r2SCAN": {"vacuum_step_hafnia_less_silica_eV": -0.855, "slab_gap_eV": 1.627, "highest_filled_state_shares": {"O": 0.95, "Si": 0.0, "Hf": 0.05, "Ga": 0.0, "V": 0.0}, "lowest_empty_state_shares": {"O": 0.25, "Si": 0.0, "Hf": 0.03, "Ga": 0.0, "V": 0.72}, "threshold_shift_V": -1.069, "largest_force_left_eV_per_angstrom": 0.083, "dopants": {"Ga": {"effective_coordination_number": 3.69, "oxygen_bond_angstrom": 1.824, "share_of_its_oxygens_on_Si": 0.62, "share_of_its_oxygens_on_Hf": 0.54}, "V": {"effective_coordination_number": 4.18, "oxygen_bond_angstrom": 1.75, "share_of_its_oxygens_on_Si": 0.22, "share_of_its_oxygens_on_Hf": 0.78}}, "Si_O_Si_bridges": 41, "oxygens_on_one_Si": 14, "O_O_bonds": 0}, "structure_from_the_learned_potentials": {"cell_angstrom": [10.5, 10.5, 29.0], "elements": "O O O O O Si O Si O O O O Si O Si O Si O Si O O O O Si O Si Si Si O Si O O O Si O Si Si O Si Si O O Si O O Si O Si O O O O O O O Si Si O O O O Si O O O O O O Si O O Si O O O O Hf O Hf Hf Hf Hf O O O O O O O Hf O O O O O O Hf O Hf Hf O O O O O O Hf O O O O Hf O Hf O O O Hf O Hf O O O O Hf O O O O O Hf Hf Hf O O Hf Hf O O Hf O Hf Hf Hf Ga V O O O O O O O Ga V O O Ga O O O Ga V O V O O O", "tags": "111010001010100110011111111010010001111111010010001100111010000001000010112111222221212221211121221211112122112121212222221122122212111112112112111111111111111111111111", "positions_angstrom": [[2.927, 1.042, 12.637], [2.747, 7.526, 9.67], [5.308, 7.307, 10.354], [7.817, 4.798, 7.927], [4.891, 8.039, 16.559], [1.522, 1.25, 6.176], [5.402, 3.393, 7.67], [4.64, 0.647, 6.307], [9.33, 0.915, 14.358], [2.52, 8.545, 5.356], [4.071, 5.022, 9.617], [1.077, 5.396, 6.657], [4.457, 0.407, 9.482], [9.558, 6.74, 7.888], [8.636, 4.002, 6.771], [9.612, 1.129, 9.598], [2.345, 8.672, 14.54], [3.071, 0.876, 6.062], [10.462, 2.067, 8.53], [3.89, 9.156, 14.396], [1.624, 10.065, 15.058], [7.839, 6.821, 9.792], [6.705, 0.504, 14.391], [8.529, 4.72, 14.164], [8.111, 1.104, 11.987], [0.058, 8.882, 12.358], [3.863, 2.191, 11.999], [1.106, 8.886, 6.074], [7.94, 6.039, 13.389], [4.436, 5.568, 5.675], [0.708, 10.421, 5.613], [0.804, 3.09, 9.497], [4.964, 9.688, 5.674], [10.241, 6.297, 6.469], [1.336, 2.779, 5.571], [7.716, 7.686, 13.455], [3.894, 6.528, 10.302], [7.552, 9.297, 10.232], [2.456, 4.88, 12.227], [9.605, 1.214, 11.265], [3.37, 6.148, 11.798], [9.473, 4.881, 9.902], [2.011, 4.146, 6.203], [10.469, 10.499, 11.963], [1.316, 8.785, 7.7], [4.153, 4.334, 8.155], [1.01, 4.982, 11.482], [5.995, 3.208, 6.146], [0.04, 7.7, 5.691], [4.352, 5.691, 7.296], [0.042, 8.146, 10.9], [9.153, 8.417, 13.085], [7.597, 3.036, 6.04], [9.241, 5.176, 5.802], [2.972, 10.23, 9.25], [0.086, 3.972, 10.646], [6.181, 8.609, 10.834], [9.753, 3.099, 7.512], [5.204, 9.841, 10.441], [5.626, 4.54, 5.281], [3.855, 8.33, 7.595], [4.02, 8.399, 5.965], [4.667, 7.1, 5.229], [5.421, 1.825, 5.542], [1.115, 1.322, 7.721], [4.416, 1.709, 10.503], [2.792, 3.655, 7.556], [5.012, 0.698, 7.892], [2.661, 8.774, 8.617], [3.067, 4.83, 5.161], [3.054, 3.51, 11.621], [8.626, 5.834, 8.857], [0.653, 8.662, 19.307], [5.612, 4.64, 15.316], [2.213, 2.124, 23.838], [10.214, 6.515, 17.722], [8.173, 8.204, 16.793], [2.338, 7.548, 15.755], [7.462, 8.522, 23.411], [2.211, 5.935, 22.315], [0.462, 8.523, 23.413], [0.462, 3.271, 23.413], [7.463, 7.049, 22.023], [8.482, 3.962, 18.053], [0.462, 9.773, 21.828], [1.413, 2.086, 15.233], [0.463, 1.8, 22.023], [5.713, 7.377, 23.837], [0.463, 4.523, 21.83], [7.513, 10.23, 19.356], [9.21, 9.816, 23.784], [5.99, 8.71, 19.724], [2.18, 5.828, 20.058], [4.562, 0.188, 17.802], [9.211, 2.124, 23.836], [2.424, 0.347, 20.124], [3.963, 8.522, 23.414], [7.461, 1.799, 22.022], [1.916, 2.6, 17.415], [5.711, 5.935, 22.315], [7.402, 1.68, 18.606], [5.603, 0.727, 20.094], [6.986, 9.764, 17.116], [3.801, 5.772, 17.731], [2.212, 7.375, 23.839], [9.189, 0.49, 20.27], [5.711, 0.686, 22.312], [9.212, 7.375, 23.838], [9.457, 0.306, 17.923], [8.417, 8.48, 18.888], [3.96, 4.521, 21.832], [0.526, 0.061, 19.455], [7.462, 9.772, 21.827], [10.44, 0.313, 16.051], [3.96, 9.772, 21.829], [3.466, 3.341, 16.032], [2.21, 9.817, 23.787], [2.211, 0.686, 22.313], [0.462, 7.05, 22.024], [9.212, 0.687, 22.312], [5.712, 2.126, 23.837], [5.711, 4.567, 23.789], [5.535, 6.022, 20.209], [9.097, 6.236, 20.219], [7.462, 3.271, 23.413], [3.962, 1.799, 22.024], [1.43, 0.674, 17.538], [3.962, 7.048, 22.027], [7.46, 4.522, 21.83], [2.209, 4.566, 23.79], [7.236, 7.029, 19.71], [9.212, 5.936, 22.314], [5.389, 9.939, 15.701], [3.388, 2.962, 18.789], [1.377, 8.401, 13.222], [4.142, 9.73, 19.621], [3.974, 4.874, 19.598], [9.211, 4.565, 23.786], [3.177, 8.274, 18.526], [5.356, 1.988, 18.417], [5.712, 9.817, 23.786], [0.403, 6.789, 19.547], [6.695, 4.609, 17.046], [3.962, 3.271, 23.414], [2.71, 0.953, 14.414], [7.911, 1.468, 13.698], [7.224, 8.098, 14.958], [10.028, 2.754, 11.632], [6.599, 8.208, 12.388], [5.691, 3.999, 18.696], [4.797, 2.716, 13.342], [4.296, 1.095, 15.334], [6.028, 2.558, 16.522], [9.776, 4.921, 17.048], [9.134, 2.208, 18.09], [7.115, 6.483, 17.747], [0.92, 4.229, 16.622], [1.099, 3.897, 14.741], [8.372, 5.093, 15.782], [9.782, 8.973, 16.034], [10.091, 4.514, 13.98], [8.922, 8.195, 10.211], [4.855, 3.079, 15.141], [0.208, 2.515, 18.807], [3.5, 7.356, 17.126], [2.376, 4.762, 13.829], [9.495, 2.268, 16.465], [7.767, 3.262, 13.914]]}, "structure_after_r2SCAN": {"cell_angstrom": [10.5, 10.5, 29.0], "elements": "O O O O O Si O Si O O O O Si O Si O Si O Si O O O O Si O Si Si Si O Si O O O Si O Si Si O Si Si O O Si O O Si O Si O O O O O O O Si Si O O O O Si O O O O O O Si O O Si O O O O Hf O Hf Hf Hf Hf O O O O O O O Hf O O O O O O Hf O Hf Hf O O O O O O Hf O O O O Hf O Hf O O O Hf O Hf O O O O Hf O O O O O Hf Hf Hf O O Hf Hf O O Hf O Hf Hf Hf Ga V O O O O O O O Ga V O O Ga O O O Ga V O V O O O", "tags": "111010001010100110011111111010010001111111010010001100111010000001000010112111222221212221211121221211112122112121212222221122122212111112112112111111111111111111111111", "positions_angstrom": [[2.57, 1.28, 12.22], [2.665, 7.516, 9.644], [5.226, 7.425, 10.127], [7.817, 4.798, 7.927], [4.414, 8.368, 16.119], [1.522, 1.25, 6.176], [5.402, 3.393, 7.67], [4.64, 0.647, 6.307], [8.769, 1.164, 13.97], [2.52, 8.545, 5.356], [4.107, 5.065, 9.594], [1.077, 5.396, 6.657], [4.371, 0.496, 9.408], [9.558, 6.74, 7.888], [8.636, 4.002, 6.771], [9.512, 1.158, 9.487], [1.982, 8.965, 14.064], [3.071, 0.876, 6.062], [10.462, 2.067, 8.53], [3.506, 9.464, 13.966], [1.154, 10.326, 14.514], [7.85, 6.859, 9.762], [6.168, 0.703, 13.872], [8.14, 4.849, 13.655], [7.794, 1.233, 11.553], [-0.126, 8.989, 11.927], [3.62, 2.374, 11.689], [1.106, 8.886, 6.074], [7.598, 6.095, 12.783], [4.436, 5.568, 5.675], [0.708, 10.421, 5.613], [0.777, 3.085, 9.518], [4.964, 9.688, 5.674], [10.241, 6.297, 6.469], [1.336, 2.779, 5.571], [7.614, 7.721, 13.008], [3.868, 6.57, 10.23], [7.309, 9.348, 9.544], [2.354, 4.991, 12.065], [9.388, 1.315, 11.123], [3.351, 6.222, 11.745], [9.408, 4.85, 9.87], [2.011, 4.146, 6.203], [10.188, 10.623, 11.876], [1.316, 8.785, 7.7], [4.153, 4.334, 8.155], [0.868, 5.13, 11.422], [5.995, 3.208, 6.146], [0.04, 7.7, 5.691], [4.352, 5.691, 7.296], [-0.107, 8.537, 10.364], [9.105, 8.296, 12.658], [7.597, 3.036, 6.04], [9.241, 5.176, 5.802], [2.924, 10.248, 9.211], [0.028, 4.0, 10.624], [6.103, 8.749, 10.49], [9.753, 3.099, 7.512], [5.129, 10.023, 10.433], [5.626, 4.54, 5.281], [3.855, 8.33, 7.595], [4.02, 8.399, 5.965], [4.667, 7.1, 5.229], [5.421, 1.825, 5.542], [1.115, 1.322, 7.721], [4.288, 1.883, 10.27], [2.792, 3.655, 7.556], [5.012, 0.698, 7.892], [2.661, 8.774, 8.617], [3.067, 4.83, 5.161], [2.827, 3.686, 11.274], [8.626, 5.834, 8.857], [0.013, 9.04, 18.752], [4.922, 5.054, 14.875], [1.503, 2.646, 23.243], [9.478, 6.919, 17.12], [7.829, 8.516, 16.344], [1.861, 7.862, 15.273], [6.753, 9.043, 22.816], [1.501, 6.457, 21.721], [-0.248, 9.044, 22.819], [-0.247, 3.793, 22.818], [6.753, 7.57, 21.428], [7.923, 4.309, 17.581], [-0.248, 10.295, 21.234], [0.924, 2.369, 14.848], [-0.247, 2.322, 21.429], [5.003, 7.898, 23.242], [-0.247, 5.045, 21.236], [6.81, 10.645, 18.748], [8.5, 10.337, 23.19], [5.3, 9.174, 19.157], [1.5, 6.277, 19.475], [4.013, 0.567, 17.21], [8.501, 2.646, 23.242], [1.728, 0.816, 19.567], [3.253, 9.043, 22.82], [6.751, 2.321, 21.428], [1.334, 2.904, 17.102], [5.002, 6.457, 21.72], [6.736, 2.056, 17.941], [4.89, 1.251, 19.489], [6.504, 10.059, 16.542], [3.158, 6.155, 17.214], [1.502, 7.897, 23.245], [8.458, 1.007, 19.667], [5.001, 1.208, 21.718], [8.502, 7.896, 23.244], [8.865, 0.659, 17.364], [7.802, 8.912, 18.454], [3.25, 5.043, 21.237], [-0.174, 0.443, 18.974], [6.752, 10.294, 21.232], [9.985, 0.632, 15.578], [3.25, 10.293, 21.235], [3.093, 3.45, 16.012], [1.5, 10.338, 23.193], [1.501, 1.208, 21.719], [-0.248, 7.571, 21.429], [8.502, 1.208, 21.717], [5.002, 2.647, 23.243], [5.001, 5.089, 23.195], [4.851, 6.466, 19.621], [8.41, 6.656, 19.643], [6.752, 3.793, 22.819], [3.252, 2.321, 21.43], [0.88, 0.972, 17.086], [3.252, 7.57, 21.432], [6.75, 5.044, 21.235], [1.499, 5.088, 23.195], [6.556, 7.474, 19.164], [8.502, 6.458, 21.72], [4.833, 10.324, 15.305], [2.738, 3.348, 18.513], [1.236, 8.534, 12.687], [3.468, 10.209, 19.072], [3.296, 5.284, 19.074], [8.502, 5.086, 23.192], [2.571, 8.721, 18.003], [4.683, 2.462, 17.768], [5.003, 10.339, 23.192], [-0.284, 7.19, 18.976], [6.152, 5.046, 16.504], [3.252, 3.793, 22.82], [2.182, 1.266, 13.963], [7.388, 1.656, 13.22], [7.167, 8.023, 14.524], [9.895, 2.802, 11.577], [6.617, 8.484, 12.0], [5.054, 4.422, 18.073], [4.533, 2.97, 12.974], [3.776, 1.453, 14.816], [5.619, 2.938, 15.877], [9.215, 5.228, 16.54], [8.523, 2.545, 17.58], [6.583, 6.856, 17.229], [0.42, 4.578, 16.26], [0.688, 4.17, 14.414], [7.845, 5.223, 15.241], [9.421, 9.295, 15.582], [9.726, 4.752, 13.592], [8.788, 8.4, 9.659], [4.306, 3.436, 14.745], [-0.407, 2.811, 18.369], [2.978, 7.749, 16.657], [2.258, 4.68, 13.659], [8.995, 2.648, 15.986], [7.354, 3.444, 13.342]]}, "run_times": ["melt and quench of 2 cells with the learned potential PET-MAD, 64 runs (168 atoms): 2,579 to 6,578 s each on 4 vCPUs (AMD EPYC, Intel Xeon).", "r²SCAN relaxation, 128 runs (168 atoms): 126 to 1,663 s each on 16 vCPUs (AMD EPYC, Intel Xeon).", "HSE06 single point, 4 runs (168 atoms): 616 to 1,709 s each on 16 vCPUs (AMD EPYC, Intel Xeon)."]}